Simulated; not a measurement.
{"formula": "CsCeCl5", "space_group": "C2/c", "property": "effective masses", "method": {"name": "r²SCAN+rVV10 without spin–orbit coupling or phonons, as the bare bands' conductivity masses, averaged over each edge's carriers at 300 K", "program": "The DFT code and BoltzTraP2 26.3.1"}, "notes": ["A carrier's mass is the harmonic mean over directions.", "The distance to the next band is the least at one k-point, among the states within 0.1 eV of the edge.", "Values are capped at 50 mₑ. A heavier mass is only rough, and the interpolation's noise can make it far too light.", "Coordinates of k are in the reciprocal axes of the conventional cell.", "The remaining notes are on the crystal's structure and ground state.", "The gap of a halide in r²SCAN+rVV10 is typically 25 to 35% too narrow, by our tests."], "caution": "Some of these results are doubtful; see the notes after them.", "values": {"electron_mass_mₑ": "over 50", "electron_masses_by_direction_mₑ": {"along c": "over 50", "along b": "over 50", "normal to the bc plane": "over 50"}, "electron_density_of_states_mass_mₑ": 46, "effective_density_of_conduction_states_at_300_K_per_cm3": 7.8e+21, "conduction_bottom_at": "Γ", "distance_to_the_next_conduction_band_eV": 0.0, "hole_mass_mₑ": 5.1, "hole_masses_by_direction_mₑ": {"along b": 4.3, "along c": 5.3, "normal to the bc plane": 6.2}, "hole_density_of_states_mass_mₑ": 6.5, "effective_density_of_valence_states_at_300_K_per_cm3": 4.1e+20, "valence_top_at": "near k = (0.32, 0, 0.21)", "distance_to_the_next_valence_band_eV": 0.0}, "structure": {"cell": {"a": 12.028, "b": 7.427, "c": 11.139, "beta": 116.5}, "sites": [["Cs", "4e", 0, 0.502, 0.25], ["Ce", "4a", 0, 0, 0], ["Cl", "4e", 0, 0.0132, 0.25], ["Cl", "8f", 0.1438, 0.2771, 0.0636], ["Cl", "8f", 0.1794, 0.2249, 0.5991]], "relaxed_in": "r²SCAN+rVV10", "starting_structure": "a calculated one from the Alexandria database"}, "ground_state": {"method": "r²SCAN+rVV10", "program": "dft", "energy_above_hull_meV_per_atom": 57, "magnetic_order": "none"}, "notes_on_the_results": {"notes": ["The conduction band comes within 0.02 eV of its bottom at a point near k = (0.32, 0, 0.21) too.", "Electrons, whose edge lies at Γ: 75 mₑ along c, 1100 along b and over 13000 normal to the bc plane, with a harmonic mean of 210. Their band comes within 0.02 eV of that edge at a point near k = (0.32, 0, 0.21), where the gap counts as direct. Their density-of-states mass, with all bands and valleys, is 45.8 mₑ. At the edge's own wavevector, the next band lies 0.01 eV higher. Among the states within 0.1 eV of the edge, that vertical distance falls to zero.", "With spin–orbit coupling the conduction bottom is at the zone-boundary point k = (1, 0, 0), so the electrons' masses may differ from these.", "The conduction band may be cerium's 4f, which r²SCAN misplaces.", "A check of the slopes at some points suggests that the interpolation makes the electrons about 10% too heavy.", "The remaining notes are on the crystal's structure and ground state.", "The crystal's relaxation moved far from the starting structure."], "on_the_method": {"known_error": "We have no test on bands as narrow as its electrons' and holes', whose masses depend strongly on the functional, and whose real carriers often hop as small polarons."}}, "run_times": {"this_property": ["r²SCAN+rVV10 single point with band energies, 5 runs (14 atoms, 24 k-points): from 9 s (bands at 48 k-points) to 38 s (bands at 277 k-points) on 16 vCPUs (AMD EPYC), summing to 97 s.", "r²SCAN+rVV10 single point with band energies (14 atoms, 24 k-points, bands at 2 k-points): 24 s on 4 vCPUs (AMD EPYC).", "BoltzTraP2, band interpolation and Boltzmann transport (14 atoms, 21 bands, 337 irreducible k-points): 9 s on 4 vCPUs (Intel Xeon).", "Together these used 28 vCPU-minutes."]}}